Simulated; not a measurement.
{"material": "Er₃Si₅ on InAlAs₂(110)", "family": "semiconductors under one contact", "design": {"semiconductor": "InAlAs2", "face": "(110)", "contact": "Er3Si5"}, "name": "Er₃Si₅ on InAlAs₂(110)", "semiconductor": "InAlAs2", "semiconductor_face": "(110)", "contact": "Er3Si5", "contact_structure": "AlB₂ type with ordered vacancies", "contact_space_group": "P-62m", "spin": "none, so any magnetic order is left out", "terminating_element": null, "segregated_element": null, "method": "Periodic cells of alternating semiconductor and contact, each with two interfaces and its own orientation of the contact, which takes the strain. The learned potential PET-MAD chose each cell's endings and arrangement. Our DFT code then relaxed all but the semiconductor's middle in r²SCAN (PAW, 480 eV). A barrier joins r²SCAN's Fermi level to the bulk's HSE06 band edges through the electrostatic potential in that middle, with spin–orbit coupling in the valence edge. It and the interface energy are means of the cell's two interfaces. The interface energy is against the bulk semiconductor and the strained contact, whose strain energy is the learned potential's, at the chemical potentials given, which are in the middle of any range that is left free, and against the pure element for any added atoms. That with no reservoir has each cell at the potentials that favour it least, of those that the two crystals allow with the difference between the two mixed elements held as given. A relaxation has settled once its forces are under 0.12 eV/Å and the next step promises under 0.03 eV, or once they are under 0.35 eV/Å and two steps have gained under 0.03 eV.", "check_against_measurements": {"summary": "The calculated electron barriers were compared with 84 published values, for cleanly laid metals and a few silicides on 16 semiconductors, and their difference between two semiconductors under one contact was 0.42 eV off (root mean square), or 0.38 eV without two partly finished cases. Diamond, SiC, GaN and ZnO were then set aside, as their barriers had been 0.6 to 1.2 eV off in separate checks of changing the contact, and on the other eleven it was 0.30 eV off, against 0.58 eV for predicting none, with barriers that were 0.16 eV too low on average, and nearly 0.4 eV on ZnS, ZnTe and CdTe. The difference between two contacts on one III–V crystal was worse than predicting none, and so was that between two nitrides or other such compounds on Si or Ge. On Ge, counting a later comparison, six of the seven contacts that were calculated under 0.35 eV measure 0.49 to 0.60. The ordered alloys, InAs, GaSb, AlSb, AlP, BP, BAs, BeTe, CdSe, the polar faces of CdS, compound contacts on any of these but Si and Ge, hole barriers, interface energies and the effect of changing the face are unchecked.", "properties": {"electron barrier": {"bar": "missed, with an error in a change of 0.42 eV, against a bar of 0.40 and 1.50 for predicting no change, once two partly finished cases are counted", "least_change_taken_as_resolved": "0.45 eV"}}, "failed": {"a barrier's change between two contacts on one III–V crystal": "an error in a change of 0.22 eV, against a bar of 0.40 and 0.17 for predicting no change", "a barrier's change between two nitrides or other such compounds on Si or Ge": "an error in a change of 0.36 eV, against a bar of 0.40 and 0.26 for predicting no change"}}, "known_limit": "Where our DFT code holds a lanthanide's 4f shell in the core, it uses pslibrary's PAW files with an added f projector. That projector was set by agreement with VASP, so a repeat in VASP isn't wholly independent.", "notes": ["arsenic's chemical potential is against its layers as r²SCAN relaxed them, which lie much further apart than in grey arsenic", "the 4f electrons of Er are held in the core, as for a trivalent atom", "every interface is clean and at 0 K; the search lets the outer 3 to 4 Å of each crystal mix, which for a reactive metal can take up most or all of the contact, as that may be only 11 Å thick", "the search is short and can miss the lowest arrangement, and the barriers have no image lowering or band bending", "the k-mesh is shifted to leave out the zone's centre, so states at a band's very edge aren't sampled; a negative barrier means that the Fermi level lies in the band, and its size is rough", "VASP supplied the band edges' small steps from the k-mesh to the true extrema, and the spin–orbit shift", "the learned potential was given Y in place of Er", "the two mixed elements' chemical potentials differ as the energies of formation of InAs and AlAs do, or as nearly as the contact allows", "InAlAs₂ is an ordered crystal, which stands for the alloy with equal parts"], "caution": "Some of these results are doubtful; see the notes after them.", "electron_barrier_eV": 0.61, "hole_barrier_eV": 0.75, "hse06_band_gap_eV": 1.36, "interface_energy_J_per_m2": 0.01, "interface_energy_with_no_reservoir_J_per_m2": 0.59, "values_are": "means over the cells", "cells_without_a_result": 0, "barrier_standard_error_eV": 0.17, "barrier_standard_error_is": "from the difference between a cell's two interfaces", "chemical_potentials_against_the_elements_eV": {"In": -0.37, "Al": -0.85, "As": -0.37, "Er": -0.93, "Si": -0.56}, "cells": [{"contact_face": "(11-20)", "contact_strains_percent": [4.4, 0.9], "area_angstrom2": 98.1, "formula": "Al24As55Er31In28Si41", "electron_barrier_eV": 0.61, "hole_barrier_eV": 0.75, "interface_energy_J_per_m2": 0.01, "rough_electron_barriers_at_the_semiconductors_upper_and_lower_faces_from_the_field_in_its_middle_eV": [0.78, 0.44], "k_mesh": [4, 2, 1], "largest_force_eV_per_angstrom": 0.081, "relaxation_settled": true, "thickest_mixed_layer_angstrom": 1.7, "contact_atoms": 72, "contact_atoms_over_3.6_angstrom_from_the_semiconductors": 50, "structure_from_the_learned_potential": {"lattice_angstrom": [[8.311, 0.0, 0.0], [0.0, 11.803, 0.0], [4.131, 3.316, 43.596]], "species": ["Si", "Si", "Si", "Si", "Si", "Si", "Si", "Si", "Si", "Er", "Er", "Er", "Er", "Er", "Er", "As", "In", "Er", "In", "In", "As", "As", "As", "As", "In", "As", "Al", "Al", "As", "As", "Al", "Al", "As", "As", "As", "As", "As", "In", "In", "In", "In", "Al", "Al", "Al", "Al", "As", "As", "As", "As", "As", "As", "As", "As", "In", "In", "In", "In", "Al", "As", "Al", "As", "Al", "As", "Al", "As", "As", "As", "As", "As", "In", "In", "In", "In", "Al", "As", "Al", "As", "Al", "As", "Al", "As", "As", "As", "As", "As", "In", "In", "In", "In", "Al", "As", "Al", "As", "Al", "As", "Al", "As", "As", "As", "As", "As", "In", "In", "In", "In", "Al", "Al", "As", "Al", "Al", "As", "As", "As", "In", "In", "As", "As", "As", "As", "In", "In", "As", "As", "Er", "Er", "Er", "Er", "Er", "Er", "Si", "Si", "Si", "Si", "Si", "Si", "Si", "Si", "Si", "Si", "Er", "Er", "Er", "Er", "Er", "Er", "Si", "Si", "Si", "Si", "Si", "Si", "Si", "Si", "Si", "Si", "Er", "Er", "Er", "Er", "Er", "Er", "Si", "Si", "Si", "Si", "Si", "Si", "Si", "Si", "Si", "Si", "Er", "Er", "Er", "Er", "Er", "Er", "Si", "Si"], "cartesian_positions_angstrom": [[2.096, 6.136, -18.489], [2.098, 10.025, -18.455], [6.255, 6.285, -18.402], [6.256, 9.909, -18.371], [6.254, 4.15, -17.24], [2.099, 4.123, -17.227], [2.096, 0.237, -17.154], [6.253, 0.216, -17.01], [2.104, 8.056, -17.074], [4.137, 2.249, -16.321], [0.056, 2.254, -16.318], [4.172, 9.976, -16.25], [0.024, 9.974, -16.243], [4.193, 6.101, -16.242], [8.318, 6.101, -16.24], [6.254, 7.999, -15.712], [6.242, 3.33, -13.989], [6.244, 0.202, -14.0], [2.096, 2.851, -13.843], [2.081, 8.51, -13.84], [4.042, 4.738, -13.699], [0.136, 4.726, -13.699], [4.068, 10.437, -13.355], [0.104, 10.44, -13.344], [6.242, 8.77, -13.243], [6.24, 1.47, -11.538], [0.059, 5.815, -11.476], [4.114, 5.817, -11.474], [2.089, 1.465, -11.506], [2.086, 7.239, -11.492], [4.109, 11.875, -11.331], [0.064, 11.884, -11.327], [6.244, 7.096, -11.319], [4.14, 4.544, -9.354], [0.028, 4.542, -9.356], [4.168, 10.453, -9.326], [0.001, 10.456, -9.325], [2.082, 8.849, -9.411], [6.238, 2.985, -9.346], [2.084, 2.93, -9.348], [6.24, 8.837, -9.332], [0.011, 5.898, -7.275], [4.15, 5.9, -7.274], [4.156, 11.804, -7.256], [0.003, 11.805, -7.255], [2.08, 7.261, -7.302], [6.235, 1.348, -7.291], [2.08, 1.338, -7.27], [6.237, 7.236, -7.26], [8.311, 10.455, -5.194], [8.311, 4.554, -5.194], [4.156, 10.455, -5.194], [4.156, 4.554, -5.194], [6.233, 8.852, -5.194], [6.233, 2.951, -5.194], [2.078, 8.852, -5.194], [2.078, 2.951, -5.194], [8.311, 0.0, -3.117], [6.233, 7.249, -3.117], [8.311, 5.901, -3.117], [6.233, 1.348, -3.117], [4.156, 0.0, -3.117], [2.078, 7.249, -3.117], [4.156, 5.901, -3.117], [2.078, 1.348, -3.117], [8.311, 10.455, -1.039], [8.311, 4.554, -1.039], [4.156, 10.455, -1.039], [4.156, 4.554, -1.039], [6.233, 8.852, -1.039], [6.233, 2.951, -1.039], [2.078, 8.852, -1.039], [2.078, 2.951, -1.039], [8.311, 0.0, 1.039], [6.233, 7.249, 1.039], [8.311, 5.901, 1.039], [6.233, 1.348, 1.039], [4.156, 0.0, 1.039], [2.078, 7.249, 1.039], [4.156, 5.901, 1.039], [2.078, 1.348, 1.039], [8.311, 10.455, 3.117], [8.311, 4.554, 3.117], [4.156, 10.455, 3.117], [4.156, 4.554, 3.117], [6.233, 8.852, 3.117], [6.233, 2.951, 3.117], [2.078, 8.852, 3.117], [2.078, 2.951, 3.117], [8.311, 0.0, 5.194], [6.233, 7.249, 5.194], [8.311, 5.901, 5.194], [6.233, 1.348, 5.194], [4.156, 0.0, 5.194], [2.078, 7.249, 5.194], [4.156, 5.901, 5.194], [2.078, 1.348, 5.194], [0.013, 4.589, 7.279], [4.136, 4.59, 7.28], [4.148, 10.424, 7.268], [0.004, 10.425, 7.268], [6.231, 8.827, 7.28], [2.075, 8.817, 7.274], [6.228, 3.004, 7.252], [2.073, 2.958, 7.293], [4.156, 11.876, 9.268], [-0.012, 11.877, 9.269], [6.228, 1.374, 9.276], [0.003, 5.816, 9.441], [4.146, 5.817, 9.442], [6.23, 7.216, 9.381], [2.073, 1.384, 9.382], [2.074, 7.258, 9.423], [2.075, 9.328, 11.089], [6.231, 9.031, 11.258], [4.17, 4.371, 11.449], [8.293, 4.372, 11.45], [8.241, 10.818, 11.525], [4.22, 10.817, 11.524], [6.231, 2.676, 11.587], [2.076, 2.722, 11.7], [2.072, 7.37, 13.0], [6.227, 7.588, 13.496], [4.209, 5.623, 13.973], [8.247, 5.625, 13.974], [8.269, 1.394, 13.855], [4.188, 1.394, 13.857], [4.107, 9.401, 14.078], [0.034, 9.401, 14.078], [6.23, 3.489, 14.863], [2.069, 11.395, 14.959], [6.225, 11.341, 14.94], [2.074, 7.359, 15.347], [2.075, 4.939, 15.903], [6.229, 5.588, 16.148], [2.073, 1.778, 16.005], [6.228, 1.527, 16.219], [6.228, 9.319, 16.276], [2.073, 9.463, 16.375], [-0.009, 11.406, 17.238], [4.15, 11.41, 17.238], [-0.068, 3.465, 17.295], [4.212, 3.464, 17.296], [-0.049, 7.5, 17.411], [4.193, 7.499, 17.412], [2.073, 5.48, 18.28], [6.229, 5.457, 18.465], [2.073, 9.888, 18.724], [6.228, 9.795, 18.672], [2.072, 1.348, 18.452], [6.23, 1.174, 18.632], [2.074, 7.539, 19.523], [6.23, 7.536, 19.6], [2.074, 3.476, 19.526], [6.229, 3.41, 19.597], [0.006, 5.486, 20.596], [4.139, 5.487, 20.596], [-0.0, 9.343, 20.716], [4.145, 9.342, 20.716], [0.025, 1.616, 20.679], [4.119, 1.615, 20.678], [2.074, 11.386, 21.445], [6.229, 11.403, 21.369], [2.073, 3.794, 21.894], [6.228, 3.851, 21.972], [2.074, 7.195, 21.903], [6.23, 7.11, 21.972], [2.073, 1.582, 22.862], [6.228, 1.567, 22.797], [2.071, 9.415, 22.845], [6.227, 9.416, 22.783], [-0.015, 11.402, 23.909], [4.162, 11.403, 23.909], [0.015, 3.475, 24.085], [4.131, 3.474, 24.085], [0.016, 7.5, 24.066], [4.13, 7.5, 24.066], [2.073, 5.454, 25.022], [6.226, 5.478, 24.895]]}, "structure_relaxed_in_r2scan": {"lattice_angstrom": [[8.311, 0.0, 0.0], [0.0, 11.803, 0.0], [4.135, 3.325, 43.433]], "species": ["Si", "Si", "Si", "Si", "Si", "Si", "Si", "Si", "Si", "Er", "Er", "Er", "Er", "Er", "Er", "As", "In", "Er", "In", "In", "As", "As", "As", "As", "In", "As", "Al", "Al", "As", "As", "Al", "Al", "As", "As", "As", "As", "As", "In", "In", "In", "In", "Al", "Al", "Al", "Al", "As", "As", "As", "As", "As", "As", "As", "As", "In", "In", "In", "In", "Al", "As", "Al", "As", "Al", "As", "Al", "As", "As", "As", "As", "As", "In", "In", "In", "In", "Al", "As", "Al", "As", "Al", "As", "Al", "As", "As", "As", "As", "As", "In", "In", "In", "In", "Al", "As", "Al", "As", "Al", "As", "Al", "As", "As", "As", "As", "As", "In", "In", "In", "In", "Al", "Al", "As", "Al", "Al", "As", "As", "As", "In", "In", "As", "As", "As", "As", "In", "In", "As", "As", "Er", "Er", "Er", "Er", "Er", "Er", "Si", "Si", "Si", "Si", "Si", "Si", "Si", "Si", "Si", "Si", "Er", "Er", "Er", "Er", "Er", "Er", "Si", "Si", "Si", "Si", "Si", "Si", "Si", "Si", "Si", "Si", "Er", "Er", "Er", "Er", "Er", "Er", "Si", "Si", "Si", "Si", "Si", "Si", "Si", "Si", "Si", "Si", "Er", "Er", "Er", "Er", "Er", "Er", "Si", "Si"], "cartesian_positions_angstrom": [[2.093, 6.142, -18.395], [2.091, 10.0, -18.338], [6.248, 6.231, -18.382], [6.247, 9.952, -18.334], [6.246, 4.107, -17.215], [2.09, 4.1, -17.197], [2.09, 0.246, -17.108], [6.246, 0.233, -17.014], [2.09, 8.039, -16.858], [4.136, 2.253, -16.355], [0.044, 2.254, -16.353], [4.196, 9.964, -16.247], [-0.015, 9.965, -16.246], [4.195, 6.073, -16.24], [8.298, 6.073, -16.24], [6.246, 7.954, -15.687], [6.239, 3.332, -14.007], [6.24, 0.228, -14.01], [2.09, 2.809, -13.871], [2.081, 8.587, -13.841], [4.025, 4.724, -13.707], [0.146, 4.718, -13.707], [4.082, 10.466, -13.382], [0.084, 10.467, -13.38], [6.239, 8.814, -13.244], [6.237, 1.474, -11.54], [0.048, 5.83, -11.502], [4.117, 5.833, -11.5], [2.083, 1.448, -11.512], [2.082, 7.255, -11.518], [4.12, 11.878, -11.343], [0.044, 11.881, -11.342], [6.239, 7.114, -11.329], [4.132, 4.556, -9.37], [0.03, 4.555, -9.371], [4.166, 10.454, -9.335], [-0.004, 10.455, -9.334], [2.08, 8.858, -9.421], [6.236, 3.005, -9.358], [2.081, 2.932, -9.37], [6.237, 8.838, -9.334], [0.011, 5.903, -7.281], [4.148, 5.903, -7.281], [4.156, 11.805, -7.263], [0.003, 11.806, -7.262], [2.079, 7.272, -7.308], [6.235, 1.361, -7.304], [2.08, 1.35, -7.278], [6.235, 7.242, -7.261], [8.311, 10.455, -5.194], [8.311, 4.554, -5.194], [4.156, 10.455, -5.194], [4.156, 4.554, -5.194], [6.233, 8.852, -5.194], [6.233, 2.951, -5.194], [2.078, 8.852, -5.194], [2.078, 2.951, -5.194], [8.311, 0.0, -3.117], [6.233, 7.249, -3.117], [8.311, 5.901, -3.117], [6.233, 1.348, -3.117], [4.156, 0.0, -3.117], [2.078, 7.249, -3.117], [4.156, 5.901, -3.117], [2.078, 1.348, -3.117], [8.311, 10.455, -1.039], [8.311, 4.554, -1.039], [4.156, 10.455, -1.039], [4.156, 4.554, -1.039], [6.233, 8.852, -1.039], [6.233, 2.951, -1.039], [2.078, 8.852, -1.039], [2.078, 2.951, -1.039], [8.311, 0.0, 1.039], [6.233, 7.249, 1.039], [8.311, 5.901, 1.039], [6.233, 1.348, 1.039], [4.156, 0.0, 1.039], [2.078, 7.249, 1.039], [4.156, 5.901, 1.039], [2.078, 1.348, 1.039], [8.311, 10.455, 3.117], [8.311, 4.554, 3.117], [4.156, 10.455, 3.117], [4.156, 4.554, 3.117], [6.233, 8.852, 3.117], [6.233, 2.951, 3.117], [2.078, 8.852, 3.117], [2.078, 2.951, 3.117], [8.311, 0.0, 5.194], [6.233, 7.249, 5.194], [8.311, 5.901, 5.194], [6.233, 1.348, 5.194], [4.156, 0.0, 5.194], [2.078, 7.249, 5.194], [4.156, 5.901, 5.194], [2.078, 1.348, 5.194], [0.011, 4.59, 7.297], [4.14, 4.59, 7.297], [4.149, 10.43, 7.279], [0.002, 10.43, 7.279], [6.231, 8.827, 7.289], [2.075, 8.818, 7.286], [6.231, 2.996, 7.276], [2.075, 2.955, 7.311], [4.156, 11.878, 9.297], [-0.01, 11.878, 9.297], [6.229, 1.384, 9.32], [-0.002, 5.83, 9.472], [4.149, 5.83, 9.472], [6.229, 7.238, 9.402], [2.073, 1.393, 9.407], [2.073, 7.278, 9.447], [2.072, 9.353, 11.13], [6.227, 9.066, 11.286], [4.155, 4.392, 11.506], [8.301, 4.391, 11.507], [8.234, 10.831, 11.577], [4.22, 10.831, 11.577], [6.227, 2.721, 11.649], [2.072, 2.72, 11.779], [2.07, 7.367, 12.985], [6.227, 7.595, 13.505], [4.207, 5.664, 14.021], [8.246, 5.664, 14.022], [8.264, 1.335, 13.899], [4.189, 1.335, 13.9], [4.091, 9.365, 14.13], [0.05, 9.366, 14.13], [6.227, 3.473, 14.821], [2.07, 11.364, 14.97], [6.226, 11.321, 14.995], [2.071, 7.397, 15.329], [2.071, 5.053, 15.975], [6.226, 5.576, 16.115], [2.07, 1.748, 16.066], [6.226, 1.534, 16.246], [6.226, 9.267, 16.284], [2.07, 9.48, 16.385], [-0.009, 11.402, 17.247], [4.15, 11.403, 17.247], [-0.072, 3.469, 17.273], [4.214, 3.469, 17.274], [-0.024, 7.487, 17.381], [4.166, 7.488, 17.381], [2.069, 5.478, 18.311], [6.225, 5.474, 18.416], [2.071, 9.903, 18.715], [6.226, 9.808, 18.644], [2.07, 1.26, 18.47], [6.226, 1.14, 18.627], [2.071, 7.563, 19.478], [6.227, 7.548, 19.522], [2.071, 3.443, 19.467], [6.228, 3.405, 19.502], [-0.01, 5.473, 20.531], [4.15, 5.473, 20.531], [-0.011, 9.328, 20.666], [4.152, 9.328, 20.666], [0.014, 1.638, 20.641], [4.126, 1.639, 20.641], [2.072, 11.39, 21.332], [6.227, 11.404, 21.288], [2.069, 3.76, 21.831], [6.226, 3.737, 21.855], [2.07, 7.219, 21.834], [6.226, 7.214, 21.866], [2.07, 1.562, 22.769], [6.226, 1.528, 22.745], [2.07, 9.436, 22.742], [6.226, 9.452, 22.712], [-0.024, 11.399, 23.856], [4.166, 11.399, 23.858], [-0.006, 3.432, 23.987], [4.145, 3.432, 23.987], [-0.0, 7.552, 23.958], [4.14, 7.552, 23.958], [2.07, 5.454, 24.83], [6.225, 5.468, 24.773]]}}], "notes_on_the_results": {"notes": ["in its cell the two crystals have mixed, so the interface isn't abrupt: the barrier there is that of the mixed layer found, and not of the contact's own crystal and face, and the interface energy includes the heat of that reaction, as far as this thin cell and short search let it go", "the search could add or remove atoms at the chemical potentials given, as if from a reservoir, and the interface energy includes what that gained; had the two crystals been their only source, with pure elements left over or the alloy's proportions shifted, the same cells would give 0.59 J/m², or less if those elements reacted in turn"]}, "run_times": ["structure search with the learned potential PET-MAD (179 atoms): 649 s on 16 vCPUs (Intel Xeon).", "r²SCAN relaxation in our DFT code (179 atoms): 311 s on 16 vCPUs (AMD EPYC).", "r²SCAN single point in our DFT code (179 atoms): 440 s on 60 vCPUs (Intel Xeon)."]}